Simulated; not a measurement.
{"formula": "RaNiH6", "space_group": "R-3m", "property": "spin–orbit splittings at the band edges", "method": {"name": "r²SCAN with spin–orbit coupling", "program": "dft", "known_error": "In our tests on 11 semiconductors with no atom heavier than tellurium, r²SCAN's split-off energies were typically 5% under the measured ones (in Carrier and Wei, arXiv:cond-mat/0403409), while its gaps are usually too narrow, and its spin splittings have had only one test against measurement (Sakano et al., arXiv:1205.3005)."}, "notes": ["The bands, and so the gap, were made self-consistent with spin–orbit coupling, with no atom moved.", "The crystal has an inversion, which with time reversal keeps every level twofold, so no band's spins are split.", "Coordinates of k are in the reciprocal axes of the conventional cell.", "The remaining notes are on the crystal's structure and ground state.", "Nearly all the compounds of Ra from which the hull is built are copies of like elements' compounds, so a missing competing phase is likelier than usual.", "The gap in r²SCAN is typically 20 to 30% too narrow, by our tests."], "values": {"r²SCAN_gap_without_the_coupling_eV": 2.85, "r²SCAN_gap_with_the_coupling_eV": 2.83, "valence_top_at": "Γ", "conduction_bottom_at": "zone-boundary point k = (0, 0.5, 1)", "valence_split_off_energy_eV": 0.15, "valence_spin_splitting_meV": 0, "valence_spin_splitting_coefficient_α_eV_Å": 0, "conduction_spin_splitting_meV": 0, "conduction_spin_splitting_coefficient_α_eV_Å": 0}, "structure": {"cell": {"a": 5.12, "c": 12.548}, "sites": [["Ra", "3a", 0, 0, 0], ["Ni", "3b", 0, 0, 0.5], ["H", "18h", 0.1392, 0.8608, 0.4337]], "relaxed_in": "r²SCAN", "starting_structure": "a guess, made by putting other elements into another crystal's structure, with its cell estimated from like compounds, by learned potentials and a fit to DFT's volumes"}, "ground_state": {"method": "r²SCAN", "program": "dft", "energy_above_hull_meV_per_atom": 0, "magnetic_order": "none"}, "notes_on_the_results": {"notes": ["Without the coupling, the valence edge at Γ has three levels within 250 meV. With it, the second pair of levels there lies 227 meV lower than the first, and the third 339 meV lower. That fits one threefold level which the crystal field has split, with a split-off energy of 150 meV, though the levels' orbitals weren't examined.", "Without the coupling, the conduction edge isn't a threefold level that lies clear of the other bands, so it gets no split-off energy."]}, "run_times": {"this_property": ["r²SCAN+SOC single point with band energies (8 atoms, 98 k-points, with a search for the band edges over many further k-points): 16 s on 16 vCPUs (Intel Xeon)."]}}